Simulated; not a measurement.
{"series": "O K edges: oxygen vacancies in amorphous InGaZnO₄ of low density (5.53 g/cm³)", "what_changes": "the site", "about": "These values are gathered from the members' own records, and the series may have further members that aren't given here. A pair of members is compared in the methods that have both. The methods disagree on it if two put it in opposite orders, each by more than any stated margin, and it's otherwise too close to tell if one is within that margin. Signs are counted likewise. A percentage is null where the mean size is within the margin. Agreement between methods doesn't show that they're right.", "quantities": [{"quantity": "the edge of the most changed O within 4 Å at charge 0, in eV", "methods_and_checks": ["Plane-wave PAW DFT in VASP 6.6.1, with the potentials In_d, Ga_d_GW, Zn, O and H, at 450 eV, in a periodic amorphous cell of about 72 metal atoms, made self-consistent at the one k-point (¼, ¼, ¼). Each run begins with a rough one in PBEsol, which in a charged cell gives a BRMIX warning, as it starts from neutral atoms. Every run is a single point at a structure that r²SCAN relaxed in our DFT code, in a cell that a learned potential had quenched. A defect's structure is a minimum from a search about one site. It needn't be the lowest there, nor its charge the stable one. The cell has one defect for about 100 O, and a uniform background cancels any charge. Its O are matched to the perfect film's by the least movement, which also names any vacant site, and a distance from the defect is from the nearest of that site and its H. The O K edge is the absorption of X-rays by one O's 1s electron, in the dipole approximation, as the mean of three polarisations. The cell is made self-consistent, without spin, with a whole 1s electron or half of one taken from that O and from the cell, in the meta-GGA r²SCAN or LAK. With that density held, the empty levels are found at four special k-points. A line's energy is its level, plus the cost in total energy of the whole hole in the same functional, plus one constant for each method, which puts crystalline ZnO's highest peak at 537.6 eV, the median of seven published spectra, which span 1.1 eV. Lines are Gaussians, 1 eV wide at half height, and there are no vibrations or excitations of a second electron. Everything is for 528 to 548 eV. The edge is where the cross-section first reaches 0.25 Mb, the mean energy is weighted by it, and a peak is a maximum that stands out by 3% of the highest. An initial-state shift is the depth of r²SCAN's 1s level with no hole, less the mean in the perfect cell. For that, the levels of the half of the atoms that lie furthest from the defect are aligned with the perfect cell's. The O is the hydroxyl's, or at a vacancy the one within 4 Å whose level the vacancy changes most, up or down. It's compared with the O at the same site of the perfect film. A film's spectrum would be the mean over all its O. In, Ga and Zn count as bonded to O within 2.65, 2.35 and 2.5 Å, and to H within 2.45, 2.2 and 2.25, and H to O within 1.3. At three sites in r²SCAN with a whole hole, a 3×3×3 mesh in place of the four k-points changed the cross-section by 1% on average, and moved the edge and peaks by at most 0.1 eV, though a faint peak can come or go. No larger cell was tried, and no second code has repeated a spectrum. Six measured peaks of crystalline β-Ga₂O₃, In₂O₃ and Mg(OH)₂ were compared with our nearest ones. On the scale that we had fixed beforehand, from the highest peaks of ZnO and MgO, r²SCAN's with a whole hole were 1.0 eV off on average, or 30% of the peaks' spacing, which misses our bar of 15%. That matched different peaks of MgO, so after seeing the spectra we set the scale here on ZnO alone. On it the miss is 0.5 eV (15%) with a whole hole in either functional, which is no fresh test. Half a hole does as well on the oxides, but gives no separate first peak in the hydroxide. The heights weren't checked, and we found no measured spectrum of a film like these or of a defect."], "members": [{"member": "cell 1, site 110, O 113 (InGaZn)", "note": "Its form leaves a lasting rearrangement of the film.", "r²SCAN, whole hole": 531.57, "r²SCAN, half a hole": 531.4, "LAK, whole hole": 531.56}, {"r²SCAN, whole hole": 531.77, "LAK, whole hole": 531.72}, {"member": "cell 1, site 145, O 91 (InGaZn)", "r²SCAN, whole hole": 531.84, "LAK, whole hole": 531.72}, {"member": "cell 1, site 158, O 122 (InGaZn)", "r²SCAN, whole hole": 532.2, "r²SCAN, half a hole": 532.13, "LAK, whole hole": 532.06}, {"r²SCAN, half a hole": 531.29, "LAK, whole hole": 531.24}, {"r²SCAN, whole hole": 532.16, "r²SCAN, half a hole": 532.31, "LAK, whole hole": 532.13}, {"r²SCAN, half a hole": 531.16}, {"member": "cell 2, site 81, O 163 (Ga2Zn)", "r²SCAN, half a hole": 532.16, "LAK, whole hole": 532.16}, {"note": "Its form is shallow in r²SCAN, and may ionise in a larger cell.", "r²SCAN, whole hole": 532.24, "r²SCAN, half a hole": 532.15, "LAK, whole hole": 532.12}, {"r²SCAN, whole hole": 531.89}, {"member": "cell 3, site 84, O 143 (Ga2Zn)", "note": "Its form leaves a lasting rearrangement of the film.", "r²SCAN, whole hole": 532.47, "r²SCAN, half a hole": 532.48, "LAK, whole hole": 532.36}, {"member": "cell 4, site 130, O 150 (InGa2)", "r²SCAN, whole hole": 532.44, "r²SCAN, half a hole": 532.43, "LAK, whole hole": 532.29}, {"member": "cell 4, site 141, O 98 (Zn4)", "r²SCAN, whole hole": 532.16, "r²SCAN, half a hole": 532.03, "LAK, whole hole": 532.0}, {"member": "cell 4, site 86, O 108 (InGa2)", "r²SCAN, whole hole": 532.28, "r²SCAN, half a hole": 532.33, "LAK, whole hole": 532.26}, {"member": "cell 5, site 99, O 147 (InGa2)", "r²SCAN, whole hole": 532.2, "r²SCAN, half a hole": 532.21, "LAK, whole hole": 532.13}, {"r²SCAN, whole hole": 531.35, "r²SCAN, half a hole": 531.31, "LAK, whole hole": 531.31}, {"LAK, whole hole": 531.44}, {"r²SCAN, half a hole": 531.21, "LAK, whole hole": 531.4}, {"note": "Its form is shallow in r²SCAN, and may ionise in a larger cell.", "r²SCAN, whole hole": 532.68, "r²SCAN, half a hole": 532.74, "LAK, whole hole": 532.63}, {"member": "cell 7, site 147, O 100 (InGa2)", "r²SCAN, whole hole": 532.36, "r²SCAN, half a hole": 532.29, "LAK, whole hole": 532.35}, {"LAK, whole hole": 532.72}, {"LAK, whole hole": 531.64}, {"r²SCAN, whole hole": 532.14, "r²SCAN, half a hole": 532.2, "LAK, whole hole": 532.0}]}, {"quantity": "the mean energy of the most changed O within 4 Å at charge 0, in eV", "methods_and_checks": ["Plane-wave PAW DFT in VASP 6.6.1, with the potentials In_d, Ga_d_GW, Zn, O and H, at 450 eV, in a periodic amorphous cell of about 72 metal atoms, made self-consistent at the one k-point (¼, ¼, ¼). Each run begins with a rough one in PBEsol, which in a charged cell gives a BRMIX warning, as it starts from neutral atoms. Every run is a single point at a structure that r²SCAN relaxed in our DFT code, in a cell that a learned potential had quenched. A defect's structure is a minimum from a search about one site. It needn't be the lowest there, nor its charge the stable one. The cell has one defect for about 100 O, and a uniform background cancels any charge. Its O are matched to the perfect film's by the least movement, which also names any vacant site, and a distance from the defect is from the nearest of that site and its H. The O K edge is the absorption of X-rays by one O's 1s electron, in the dipole approximation, as the mean of three polarisations. The cell is made self-consistent, without spin, with a whole 1s electron or half of one taken from that O and from the cell, in the meta-GGA r²SCAN or LAK. With that density held, the empty levels are found at four special k-points. A line's energy is its level, plus the cost in total energy of the whole hole in the same functional, plus one constant for each method, which puts crystalline ZnO's highest peak at 537.6 eV, the median of seven published spectra, which span 1.1 eV. Lines are Gaussians, 1 eV wide at half height, and there are no vibrations or excitations of a second electron. Everything is for 528 to 548 eV. The edge is where the cross-section first reaches 0.25 Mb, the mean energy is weighted by it, and a peak is a maximum that stands out by 3% of the highest. An initial-state shift is the depth of r²SCAN's 1s level with no hole, less the mean in the perfect cell. For that, the levels of the half of the atoms that lie furthest from the defect are aligned with the perfect cell's. The O is the hydroxyl's, or at a vacancy the one within 4 Å whose level the vacancy changes most, up or down. It's compared with the O at the same site of the perfect film. A film's spectrum would be the mean over all its O. In, Ga and Zn count as bonded to O within 2.65, 2.35 and 2.5 Å, and to H within 2.45, 2.2 and 2.25, and H to O within 1.3. At three sites in r²SCAN with a whole hole, a 3×3×3 mesh in place of the four k-points changed the cross-section by 1% on average, and moved the edge and peaks by at most 0.1 eV, though a faint peak can come or go. No larger cell was tried, and no second code has repeated a spectrum. Six measured peaks of crystalline β-Ga₂O₃, In₂O₃ and Mg(OH)₂ were compared with our nearest ones. On the scale that we had fixed beforehand, from the highest peaks of ZnO and MgO, r²SCAN's with a whole hole were 1.0 eV off on average, or 30% of the peaks' spacing, which misses our bar of 15%. That matched different peaks of MgO, so after seeing the spectra we set the scale here on ZnO alone. On it the miss is 0.5 eV (15%) with a whole hole in either functional, which is no fresh test. Half a hole does as well on the oxides, but gives no separate first peak in the hydroxide. The heights weren't checked, and we found no measured spectrum of a film like these or of a defect."], "members": [{"member": "cell 1, site 110, O 113 (InGaZn)", "note": "Its form leaves a lasting rearrangement of the film.", "r²SCAN, half a hole": 538.81, "LAK, whole hole": 538.6}, {"r²SCAN, half a hole": 538.5, "LAK, whole hole": 538.23}, {"member": "cell 1, site 145, O 91 (InGaZn)"}, {"member": "cell 1, site 158, O 122 (InGaZn)", "r²SCAN, whole hole": 538.86, "r²SCAN, half a hole": 539.09, "LAK, whole hole": 538.79}, {"r²SCAN, whole hole": 538.7, "r²SCAN, half a hole": 538.78}, {"r²SCAN, half a hole": 538.73, "LAK, whole hole": 538.32}, {"r²SCAN, half a hole": 538.43}, {"member": "cell 2, site 81, O 163 (Ga2Zn)", "r²SCAN, whole hole": 538.8, "r²SCAN, half a hole": 539.17, "LAK, whole hole": 538.75}, {"note": "Its form is shallow in r²SCAN, and may ionise in a larger cell.", "r²SCAN, whole hole": 538.43, "r²SCAN, half a hole": 538.7, "LAK, whole hole": 538.39}, {"r²SCAN, half a hole": 539.14, "LAK, whole hole": 538.83}, {"member": "cell 3, site 84, O 143 (Ga2Zn)", "note": "Its form leaves a lasting rearrangement of the film.", "r²SCAN, half a hole": 539.46, "LAK, whole hole": 538.98}, {"member": "cell 4, site 130, O 150 (InGa2)", "r²SCAN, whole hole": 538.66, "r²SCAN, half a hole": 539.02, "LAK, whole hole": 538.59}, {"member": "cell 4, site 141, O 98 (Zn4)", "r²SCAN, whole hole": 538.62, "r²SCAN, half a hole": 538.88, "LAK, whole hole": 538.56}, {"member": "cell 4, site 86, O 108 (InGa2)", "r²SCAN, whole hole": 538.33}, {"member": "cell 5, site 99, O 147 (InGa2)", "r²SCAN, whole hole": 538.84, "r²SCAN, half a hole": 539.17, "LAK, whole hole": 538.77}, {"r²SCAN, whole hole": 538.54, "r²SCAN, half a hole": 538.75, "LAK, whole hole": 538.49}, {"r²SCAN, whole hole": 538.34, "r²SCAN, half a hole": 538.51}, {"r²SCAN, whole hole": 538.03, "LAK, whole hole": 537.99}, {"r²SCAN, half a hole": 538.48}, {"r²SCAN, whole hole": 538.39, "r²SCAN, half a hole": 538.51, "LAK, whole hole": 538.37}, {"note": "Its form is shallow in r²SCAN, and may ionise in a larger cell.", "r²SCAN, whole hole": 538.32, "r²SCAN, half a hole": 538.55}, {"member": "cell 7, site 147, O 100 (InGa2)", "r²SCAN, whole hole": 538.95, "r²SCAN, half a hole": 539.37}, {"r²SCAN, whole hole": 538.17, "LAK, whole hole": 538.08}, {"r²SCAN, whole hole": 538.33, "r²SCAN, half a hole": 538.51}, {"r²SCAN, whole hole": 538.73, "r²SCAN, half a hole": 539.2, "LAK, whole hole": 538.66}, {"r²SCAN, whole hole": 538.03, "r²SCAN, half a hole": 538.14, "LAK, whole hole": 537.98}, {"r²SCAN, whole hole": 538.9, "r²SCAN, half a hole": 539.22, "LAK, whole hole": 538.84}]}, {"quantity": "the change from the perfect film in the edge of the most changed O within 4 Å at charge 0, in eV", "methods_and_checks": ["Plane-wave PAW DFT in VASP 6.6.1, with the potentials In_d, Ga_d_GW, Zn, O and H, at 450 eV, in a periodic amorphous cell of about 72 metal atoms, made self-consistent at the one k-point (¼, ¼, ¼). Each run begins with a rough one in PBEsol, which in a charged cell gives a BRMIX warning, as it starts from neutral atoms. Every run is a single point at a structure that r²SCAN relaxed in our DFT code, in a cell that a learned potential had quenched. A defect's structure is a minimum from a search about one site. It needn't be the lowest there, nor its charge the stable one. The cell has one defect for about 100 O, and a uniform background cancels any charge. Its O are matched to the perfect film's by the least movement, which also names any vacant site, and a distance from the defect is from the nearest of that site and its H. The O K edge is the absorption of X-rays by one O's 1s electron, in the dipole approximation, as the mean of three polarisations. The cell is made self-consistent, without spin, with a whole 1s electron or half of one taken from that O and from the cell, in the meta-GGA r²SCAN or LAK. With that density held, the empty levels are found at four special k-points. A line's energy is its level, plus the cost in total energy of the whole hole in the same functional, plus one constant for each method, which puts crystalline ZnO's highest peak at 537.6 eV, the median of seven published spectra, which span 1.1 eV. Lines are Gaussians, 1 eV wide at half height, and there are no vibrations or excitations of a second electron. Everything is for 528 to 548 eV. The edge is where the cross-section first reaches 0.25 Mb, the mean energy is weighted by it, and a peak is a maximum that stands out by 3% of the highest. An initial-state shift is the depth of r²SCAN's 1s level with no hole, less the mean in the perfect cell. For that, the levels of the half of the atoms that lie furthest from the defect are aligned with the perfect cell's. The O is the hydroxyl's, or at a vacancy the one within 4 Å whose level the vacancy changes most, up or down. It's compared with the O at the same site of the perfect film. A film's spectrum would be the mean over all its O. In, Ga and Zn count as bonded to O within 2.65, 2.35 and 2.5 Å, and to H within 2.45, 2.2 and 2.25, and H to O within 1.3. At three sites in r²SCAN with a whole hole, a 3×3×3 mesh in place of the four k-points changed the cross-section by 1% on average, and moved the edge and peaks by at most 0.1 eV, though a faint peak can come or go. No larger cell was tried, and no second code has repeated a spectrum. Six measured peaks of crystalline β-Ga₂O₃, In₂O₃ and Mg(OH)₂ were compared with our nearest ones. On the scale that we had fixed beforehand, from the highest peaks of ZnO and MgO, r²SCAN's with a whole hole were 1.0 eV off on average, or 30% of the peaks' spacing, which misses our bar of 15%. That matched different peaks of MgO, so after seeing the spectra we set the scale here on ZnO alone. On it the miss is 0.5 eV (15%) with a whole hole in either functional, which is no fresh test. Half a hole does as well on the oxides, but gives no separate first peak in the hydroxide. The heights weren't checked, and we found no measured spectrum of a film like these or of a defect."], "members": [{"member": "cell 1, site 110, O 113 (InGaZn)", "note": "Its form leaves a lasting rearrangement of the film.", "r²SCAN, whole hole": -1.11, "r²SCAN, half a hole": -1.15, "LAK, whole hole": -1.03}, {"r²SCAN, whole hole": 0.05, "r²SCAN, half a hole": 0.05, "LAK, whole hole": 0.01}, {"member": "cell 1, site 145, O 91 (InGaZn)", "r²SCAN, whole hole": 0.66, "r²SCAN, half a hole": 0.69, "LAK, whole hole": 0.61}, {"member": "cell 1, site 158, O 122 (InGaZn)", "r²SCAN, whole hole": -0.14, "LAK, whole hole": -0.08}, {"r²SCAN, whole hole": -0.2, "LAK, whole hole": -0.17}, {"r²SCAN, whole hole": -0.5, "r²SCAN, half a hole": -0.48, "LAK, whole hole": -0.47}, {"r²SCAN, whole hole": -0.22, "LAK, whole hole": -0.22}, {"member": "cell 2, site 81, O 163 (Ga2Zn)", "r²SCAN, whole hole": -0.14, "LAK, whole hole": -0.13}, {"note": "Its form is shallow in r²SCAN, and may ionise in a larger cell.", "r²SCAN, whole hole": -0.05, "r²SCAN, half a hole": -0.19, "LAK, whole hole": -0.12}, {"r²SCAN, whole hole": -0.51, "r²SCAN, half a hole": -0.78, "LAK, whole hole": -0.54}, {"member": "cell 3, site 84, O 143 (Ga2Zn)", "note": "Its form leaves a lasting rearrangement of the film.", "r²SCAN, whole hole": -0.01, "r²SCAN, half a hole": -0.22, "LAK, whole hole": 0.02}, {"r²SCAN, whole hole": -0.4, "r²SCAN, half a hole": -0.7, "LAK, whole hole": -0.28}, {"r²SCAN, whole hole": -0.42, "r²SCAN, half a hole": -0.69, "LAK, whole hole": -0.4}, {"member": "cell 4, site 130, O 150 (InGa2)", "r²SCAN, whole hole": -0.63, "r²SCAN, half a hole": -0.75, "LAK, whole hole": -0.65}, {"member": "cell 4, site 141, O 98 (Zn4)", "r²SCAN, whole hole": -0.12, "r²SCAN, half a hole": -0.2, "LAK, whole hole": -0.14}, {"member": "cell 4, site 86, O 108 (InGa2)", "r²SCAN, whole hole": -0.47, "r²SCAN, half a hole": -0.47, "LAK, whole hole": -0.44}, {"r²SCAN, half a hole": 0.07}, {"r²SCAN, whole hole": -0.42, "LAK, whole hole": -0.44}, {"r²SCAN, whole hole": -0.82, "r²SCAN, half a hole": -0.86, "LAK, whole hole": -0.88}, {"member": "cell 5, site 99, O 147 (InGa2)", "r²SCAN, whole hole": -0.17, "r²SCAN, half a hole": -0.33, "LAK, whole hole": -0.17}, {"r²SCAN, half a hole": -0.26}, {"r²SCAN, whole hole": -0.07, "r²SCAN, half a hole": -0.17, "LAK, whole hole": -0.1}, {"r²SCAN, whole hole": -0.33, "r²SCAN, half a hole": -0.36}, {"r²SCAN, whole hole": 0.0, "r²SCAN, half a hole": 0.04, "LAK, whole hole": -0.01}, {"r²SCAN, half a hole": -0.44}, {"note": "Its form is shallow in r²SCAN, and may ionise in a larger cell.", "r²SCAN, whole hole": -0.06, "r²SCAN, half a hole": -0.05, "LAK, whole hole": -0.02}, {"member": "cell 7, site 147, O 100 (InGa2)"}, {"r²SCAN, whole hole": -1.24, "r²SCAN, half a hole": -1.44, "LAK, whole hole": -1.27}, {"r²SCAN, whole hole": -0.68, "r²SCAN, half a hole": -0.88, "LAK, whole hole": -0.72}, {"r²SCAN, whole hole": 0.03, "r²SCAN, half a hole": -0.17, "LAK, whole hole": 0.05}, {"r²SCAN, whole hole": 0.03, "r²SCAN, half a hole": -0.1, "LAK, whole hole": 0.01}, {"r²SCAN, whole hole": -0.82, "r²SCAN, half a hole": -0.7, "LAK, whole hole": -0.86}]}, {"quantity": "the change from the perfect film in the mean energy of the most changed O within 4 Å at charge 0, in eV", "methods_and_checks": ["Plane-wave PAW DFT in VASP 6.6.1, with the potentials In_d, Ga_d_GW, Zn, O and H, at 450 eV, in a periodic amorphous cell of about 72 metal atoms, made self-consistent at the one k-point (¼, ¼, ¼). Each run begins with a rough one in PBEsol, which in a charged cell gives a BRMIX warning, as it starts from neutral atoms. Every run is a single point at a structure that r²SCAN relaxed in our DFT code, in a cell that a learned potential had quenched. A defect's structure is a minimum from a search about one site. It needn't be the lowest there, nor its charge the stable one. The cell has one defect for about 100 O, and a uniform background cancels any charge. Its O are matched to the perfect film's by the least movement, which also names any vacant site, and a distance from the defect is from the nearest of that site and its H. The O K edge is the absorption of X-rays by one O's 1s electron, in the dipole approximation, as the mean of three polarisations. The cell is made self-consistent, without spin, with a whole 1s electron or half of one taken from that O and from the cell, in the meta-GGA r²SCAN or LAK. With that density held, the empty levels are found at four special k-points. A line's energy is its level, plus the cost in total energy of the whole hole in the same functional, plus one constant for each method, which puts crystalline ZnO's highest peak at 537.6 eV, the median of seven published spectra, which span 1.1 eV. Lines are Gaussians, 1 eV wide at half height, and there are no vibrations or excitations of a second electron. Everything is for 528 to 548 eV. The edge is where the cross-section first reaches 0.25 Mb, the mean energy is weighted by it, and a peak is a maximum that stands out by 3% of the highest. An initial-state shift is the depth of r²SCAN's 1s level with no hole, less the mean in the perfect cell. For that, the levels of the half of the atoms that lie furthest from the defect are aligned with the perfect cell's. The O is the hydroxyl's, or at a vacancy the one within 4 Å whose level the vacancy changes most, up or down. It's compared with the O at the same site of the perfect film. A film's spectrum would be the mean over all its O. In, Ga and Zn count as bonded to O within 2.65, 2.35 and 2.5 Å, and to H within 2.45, 2.2 and 2.25, and H to O within 1.3. At three sites in r²SCAN with a whole hole, a 3×3×3 mesh in place of the four k-points changed the cross-section by 1% on average, and moved the edge and peaks by at most 0.1 eV, though a faint peak can come or go. No larger cell was tried, and no second code has repeated a spectrum. Six measured peaks of crystalline β-Ga₂O₃, In₂O₃ and Mg(OH)₂ were compared with our nearest ones. On the scale that we had fixed beforehand, from the highest peaks of ZnO and MgO, r²SCAN's with a whole hole were 1.0 eV off on average, or 30% of the peaks' spacing, which misses our bar of 15%. That matched different peaks of MgO, so after seeing the spectra we set the scale here on ZnO alone. On it the miss is 0.5 eV (15%) with a whole hole in either functional, which is no fresh test. Half a hole does as well on the oxides, but gives no separate first peak in the hydroxide. The heights weren't checked, and we found no measured spectrum of a film like these or of a defect."], "members": [{"member": "cell 1, site 110, O 113 (InGaZn)", "note": "Its form leaves a lasting rearrangement of the film.", "r²SCAN, half a hole": -0.44}, {"r²SCAN, whole hole": -0.05, "r²SCAN, half a hole": -0.12, "LAK, whole hole": -0.04}, {"member": "cell 1, site 145, O 91 (InGaZn)", "r²SCAN, whole hole": 0.0, "r²SCAN, half a hole": 0.1, "LAK, whole hole": 0.02}, {"member": "cell 1, site 158, O 122 (InGaZn)"}, {"r²SCAN, whole hole": 0.01, "r²SCAN, half a hole": -0.07, "LAK, whole hole": 0.01}, {"r²SCAN, whole hole": 0.08, "r²SCAN, half a hole": 0.07, "LAK, whole hole": 0.09}, {"r²SCAN, half a hole": 0.07, "LAK, whole hole": 0.14}, {"member": "cell 2, site 81, O 163 (Ga2Zn)", "r²SCAN, whole hole": -0.05, "r²SCAN, half a hole": -0.05, "LAK, whole hole": -0.07}, {"note": "Its form is shallow in r²SCAN, and may ionise in a larger cell.", "r²SCAN, whole hole": -0.06, "r²SCAN, half a hole": -0.14, "LAK, whole hole": -0.05}, {"member": "cell 3, site 84, O 143 (Ga2Zn)", "note": "Its form leaves a lasting rearrangement of the film.", "r²SCAN, whole hole": 0.14, "r²SCAN, half a hole": 0.12}, {"r²SCAN, whole hole": 0.06, "r²SCAN, half a hole": -0.08, "LAK, whole hole": 0.08}, {"r²SCAN, half a hole": 0.13}, {"member": "cell 4, site 130, O 150 (InGa2)", "r²SCAN, whole hole": 0.0, "r²SCAN, half a hole": -0.11, "LAK, whole hole": 0.01}, {"member": "cell 4, site 141, O 98 (Zn4)", "r²SCAN, whole hole": 0.3, "r²SCAN, half a hole": 0.3, "LAK, whole hole": 0.3}, {"member": "cell 4, site 86, O 108 (InGa2)", "r²SCAN, whole hole": 0.01, "r²SCAN, half a hole": -0.1, "LAK, whole hole": 0.01}, {"r²SCAN, half a hole": 0.1}, {"r²SCAN, whole hole": -0.26, "r²SCAN, half a hole": -0.35}, {"r²SCAN, whole hole": 0.26, "r²SCAN, half a hole": 0.11}, {"member": "cell 5, site 99, O 147 (InGa2)", "r²SCAN, whole hole": 0.12, "r²SCAN, half a hole": 0.06, "LAK, whole hole": 0.13}, {"r²SCAN, whole hole": -0.03, "r²SCAN, half a hole": -0.09, "LAK, whole hole": -0.04}, {"r²SCAN, whole hole": 0.1, "r²SCAN, half a hole": 0.07, "LAK, whole hole": 0.08}, {"r²SCAN, whole hole": -0.07, "r²SCAN, half a hole": -0.19, "LAK, whole hole": -0.06}, {"r²SCAN, whole hole": -0.26, "r²SCAN, half a hole": -0.34}, {"r²SCAN, whole hole": 0.22, "r²SCAN, half a hole": 0.17}, {"note": "Its form is shallow in r²SCAN, and may ionise in a larger cell.", "r²SCAN, half a hole": -0.41}, {"member": "cell 7, site 147, O 100 (InGa2)", "r²SCAN, whole hole": 0.03, "r²SCAN, half a hole": -0.05, "LAK, whole hole": 0.03}, {"r²SCAN, whole hole": 0.0, "LAK, whole hole": -0.03}, {"r²SCAN, whole hole": -0.18, "r²SCAN, half a hole": -0.32, "LAK, whole hole": -0.18}, {"r²SCAN, whole hole": -0.12, "r²SCAN, half a hole": -0.12, "LAK, whole hole": -0.13}, {"r²SCAN, whole hole": -0.26, "LAK, whole hole": -0.28}, {"r²SCAN, whole hole": 0.39, "r²SCAN, half a hole": 0.33, "LAK, whole hole": 0.36}]}, {"quantity": "the edge of the most changed O within 4 Å at charge +2, in eV", "methods_and_checks": ["Plane-wave PAW DFT in VASP 6.6.1, with the potentials In_d, Ga_d_GW, Zn, O and H, at 450 eV, in a periodic amorphous cell of about 72 metal atoms, made self-consistent at the one k-point (¼, ¼, ¼). Each run begins with a rough one in PBEsol, which in a charged cell gives a BRMIX warning, as it starts from neutral atoms. Every run is a single point at a structure that r²SCAN relaxed in our DFT code, in a cell that a learned potential had quenched. A defect's structure is a minimum from a search about one site. It needn't be the lowest there, nor its charge the stable one. The cell has one defect for about 100 O, and a uniform background cancels any charge. Its O are matched to the perfect film's by the least movement, which also names any vacant site, and a distance from the defect is from the nearest of that site and its H. The O K edge is the absorption of X-rays by one O's 1s electron, in the dipole approximation, as the mean of three polarisations. The cell is made self-consistent, without spin, with a whole 1s electron or half of one taken from that O and from the cell, in the meta-GGA r²SCAN or LAK. With that density held, the empty levels are found at four special k-points. A line's energy is its level, plus the cost in total energy of the whole hole in the same functional, plus one constant for each method, which puts crystalline ZnO's highest peak at 537.6 eV, the median of seven published spectra, which span 1.1 eV. Lines are Gaussians, 1 eV wide at half height, and there are no vibrations or excitations of a second electron. Everything is for 528 to 548 eV. The edge is where the cross-section first reaches 0.25 Mb, the mean energy is weighted by it, and a peak is a maximum that stands out by 3% of the highest. An initial-state shift is the depth of r²SCAN's 1s level with no hole, less the mean in the perfect cell. For that, the levels of the half of the atoms that lie furthest from the defect are aligned with the perfect cell's. The O is the hydroxyl's, or at a vacancy the one within 4 Å whose level the vacancy changes most, up or down. It's compared with the O at the same site of the perfect film. A film's spectrum would be the mean over all its O. The initial-state shifts aren't corrected for the charged defect's periodic images or background. In, Ga and Zn count as bonded to O within 2.65, 2.35 and 2.5 Å, and to H within 2.45, 2.2 and 2.25, and H to O within 1.3. At three sites in r²SCAN with a whole hole, a 3×3×3 mesh in place of the four k-points changed the cross-section by 1% on average, and moved the edge and peaks by at most 0.1 eV, though a faint peak can come or go. No larger cell was tried, and no second code has repeated a spectrum. Six measured peaks of crystalline β-Ga₂O₃, In₂O₃ and Mg(OH)₂ were compared with our nearest ones. On the scale that we had fixed beforehand, from the highest peaks of ZnO and MgO, r²SCAN's with a whole hole were 1.0 eV off on average, or 30% of the peaks' spacing, which misses our bar of 15%. That matched different peaks of MgO, so after seeing the spectra we set the scale here on ZnO alone. On it the miss is 0.5 eV (15%) with a whole hole in either functional, which is no fresh test. Half a hole does as well on the oxides, but gives no separate first peak in the hydroxide. The heights weren't checked, and we found no measured spectrum of a film like these or of a defect."], "members": [{"member": "cell 1, site 110, O 143 (GaZn3)", "r²SCAN, whole hole": 532.51, "r²SCAN, half a hole": 532.51, "LAK, whole hole": 532.34}, {"r²SCAN, whole hole": 531.8, "r²SCAN, half a hole": 531.67}, {"member": "cell 1, site 145, O 91 (InGaZn)", "note": "Its form lies over another that a wider search found at its site.", "r²SCAN, whole hole": 531.87, "r²SCAN, half a hole": 531.64, "LAK, whole hole": 531.78}, {"member": "cell 1, site 158, O 109 (Ga3)", "r²SCAN, whole hole": 533.05, "r²SCAN, half a hole": 533.21, "LAK, whole hole": 532.99}, {"note": "Its form leaves a lasting rearrangement of the film.", "r²SCAN, whole hole": 531.13, "r²SCAN, half a hole": 531.24}, {"r²SCAN, whole hole": 532.26, "r²SCAN, half a hole": 532.17, "LAK, whole hole": 532.14}, {"note": "Its form leaves a lasting rearrangement of the film."}, {"member": "cell 2, site 81, O 123 (In2Zn)", "note": "Its form lies over another that a wider search found at its site.", "r²SCAN, whole hole": 530.48, "r²SCAN, half a hole": 530.53, "LAK, whole hole": 530.29}, {"member": "cell 3, site 129, O 98 (GaZn3)", "note": "Its form leaves a lasting rearrangement of the film.", "r²SCAN, whole hole": 532.8, "r²SCAN, half a hole": 532.74, "LAK, whole hole": 532.66}, {"member": "cell 3, site 84, O 144 (InGa2)", "note": "Its form leaves a lasting rearrangement of the film.", "r²SCAN, whole hole": 531.91, "LAK, whole hole": 531.79}, {"note": "Its form leaves a lasting rearrangement of the film."}, {"note": "Its form lies over another that a wider search found at its site.", "r²SCAN, whole hole": 531.63, "r²SCAN, half a hole": 531.67}, {"r²SCAN, whole hole": 532.08, "r²SCAN, half a hole": 531.95}, {"member": "cell 4, site 130, O 79 (In3)", "note": "Its form leaves a lasting rearrangement of the film.", "r²SCAN, whole hole": 530.86, "r²SCAN, half a hole": 530.62, "LAK, whole hole": 530.72}, {"member": "cell 4, site 141, O 115 (In2Ga)", "r²SCAN, whole hole": 531.25, "LAK, whole hole": 531.2}, {"note": "Its form leaves a lasting rearrangement of the film."}, {"note": "Its form leaves a lasting rearrangement of the film.", "r²SCAN, whole hole": 531.84, "r²SCAN, half a hole": 531.78, "LAK, whole hole": 531.79}, {"note": "Its form leaves a lasting rearrangement of the film.", "r²SCAN, whole hole": 531.59, "r²SCAN, half a hole": 531.46, "LAK, whole hole": 531.5}, {"r²SCAN, half a hole": 531.56, "LAK, whole hole": 531.42}, {"member": "cell 5, site 99, O 124 (In2Ga)", "r²SCAN, half a hole": 531.19, "LAK, whole hole": 530.83}, {"note": "Its form leaves a lasting rearrangement of the film.", "r²SCAN, whole hole": 530.36, "r²SCAN, half a hole": 530.47, "LAK, whole hole": 530.4}, {"member": "cell 6, site 78, O 91 (In4)", "r²SCAN, whole hole": 531.73, "r²SCAN, half a hole": 531.58, "LAK, whole hole": 531.64}, {"member": "cell 7, site 120, O 158 (Ga4)", "r²SCAN, whole hole": 533.22, "r²SCAN, half a hole": 533.23, "LAK, whole hole": 533.13}, {"r²SCAN, whole hole": 532.85, "r²SCAN, half a hole": 532.9, "LAK, whole hole": 532.72}, {"member": "cell 7, site 147, O 112 (In2Ga)", "note": "Its form leaves a lasting rearrangement of the film.", "r²SCAN, whole hole": 531.57, "r²SCAN, half a hole": 531.52}, {"r²SCAN, half a hole": 532.62, "LAK, whole hole": 532.48}, {"r²SCAN, whole hole": 531.15, "r²SCAN, half a hole": 531.15, "LAK, whole hole": 531.08}, {"r²SCAN, whole hole": 531.58, "r²SCAN, half a hole": 531.51, "LAK, whole hole": 531.46}, {"member": "cell 8, site 85, O 130 (InGaZn2)", "r²SCAN, whole hole": 532.12, "LAK, whole hole": 531.95}, {"r²SCAN, whole hole": 532.78, "r²SCAN, half a hole": 532.66, "LAK, whole hole": 532.68}]}, {"quantity": "the mean energy of the most changed O within 4 Å at charge +2, in eV", "methods_and_checks": ["Plane-wave PAW DFT in VASP 6.6.1, with the potentials In_d, Ga_d_GW, Zn, O and H, at 450 eV, in a periodic amorphous cell of about 72 metal atoms, made self-consistent at the one k-point (¼, ¼, ¼). Each run begins with a rough one in PBEsol, which in a charged cell gives a BRMIX warning, as it starts from neutral atoms. Every run is a single point at a structure that r²SCAN relaxed in our DFT code, in a cell that a learned potential had quenched. A defect's structure is a minimum from a search about one site. It needn't be the lowest there, nor its charge the stable one. The cell has one defect for about 100 O, and a uniform background cancels any charge. Its O are matched to the perfect film's by the least movement, which also names any vacant site, and a distance from the defect is from the nearest of that site and its H. The O K edge is the absorption of X-rays by one O's 1s electron, in the dipole approximation, as the mean of three polarisations. The cell is made self-consistent, without spin, with a whole 1s electron or half of one taken from that O and from the cell, in the meta-GGA r²SCAN or LAK. With that density held, the empty levels are found at four special k-points. A line's energy is its level, plus the cost in total energy of the whole hole in the same functional, plus one constant for each method, which puts crystalline ZnO's highest peak at 537.6 eV, the median of seven published spectra, which span 1.1 eV. Lines are Gaussians, 1 eV wide at half height, and there are no vibrations or excitations of a second electron. Everything is for 528 to 548 eV. The edge is where the cross-section first reaches 0.25 Mb, the mean energy is weighted by it, and a peak is a maximum that stands out by 3% of the highest. An initial-state shift is the depth of r²SCAN's 1s level with no hole, less the mean in the perfect cell. For that, the levels of the half of the atoms that lie furthest from the defect are aligned with the perfect cell's. The O is the hydroxyl's, or at a vacancy the one within 4 Å whose level the vacancy changes most, up or down. It's compared with the O at the same site of the perfect film. A film's spectrum would be the mean over all its O. The initial-state shifts aren't corrected for the charged defect's periodic images or background. In, Ga and Zn count as bonded to O within 2.65, 2.35 and 2.5 Å, and to H within 2.45, 2.2 and 2.25, and H to O within 1.3. At three sites in r²SCAN with a whole hole, a 3×3×3 mesh in place of the four k-points changed the cross-section by 1% on average, and moved the edge and peaks by at most 0.1 eV, though a faint peak can come or go. No larger cell was tried, and no second code has repeated a spectrum. Six measured peaks of crystalline β-Ga₂O₃, In₂O₃ and Mg(OH)₂ were compared with our nearest ones. On the scale that we had fixed beforehand, from the highest peaks of ZnO and MgO, r²SCAN's with a whole hole were 1.0 eV off on average, or 30% of the peaks' spacing, which misses our bar of 15%. That matched different peaks of MgO, so after seeing the spectra we set the scale here on ZnO alone. On it the miss is 0.5 eV (15%) with a whole hole in either functional, which is no fresh test. Half a hole does as well on the oxides, but gives no separate first peak in the hydroxide. The heights weren't checked, and we found no measured spectrum of a film like these or of a defect."], "members": [{"member": "cell 1, site 110, O 143 (GaZn3)", "r²SCAN, whole hole": 538.81, "r²SCAN, half a hole": 539.21, "LAK, whole hole": 538.74}, {"r²SCAN, whole hole": 538.17, "r²SCAN, half a hole": 538.48, "LAK, whole hole": 538.11}, {"member": "cell 1, site 145, O 91 (InGaZn)", "note": "Its form lies over another that a wider search found at its site.", "r²SCAN, whole hole": 538.53, "LAK, whole hole": 538.46}, {"member": "cell 1, site 158, O 109 (Ga3)", "r²SCAN, whole hole": 538.47, "r²SCAN, half a hole": 538.91, "LAK, whole hole": 538.46}, {"note": "Its form leaves a lasting rearrangement of the film.", "r²SCAN, whole hole": 537.96, "r²SCAN, half a hole": 538.18, "LAK, whole hole": 537.92}, {"r²SCAN, whole hole": 539.15, "r²SCAN, half a hole": 539.39, "LAK, whole hole": 539.09}, {"note": "Its form leaves a lasting rearrangement of the film.", "r²SCAN, whole hole": 538.05}, {"member": "cell 2, site 81, O 123 (In2Zn)", "note": "Its form lies over another that a wider search found at its site.", "r²SCAN, whole hole": 538.27, "LAK, whole hole": 538.2}, {"member": "cell 3, site 129, O 98 (GaZn3)", "note": "Its form leaves a lasting rearrangement of the film.", "r²SCAN, whole hole": 538.62, "r²SCAN, half a hole": 538.99, "LAK, whole hole": 538.54}, {"member": "cell 3, site 84, O 144 (InGa2)", "note": "Its form leaves a lasting rearrangement of the film.", "r²SCAN, whole hole": 538.27, "r²SCAN, half a hole": 538.47, "LAK, whole hole": 538.2}, {"note": "Its form leaves a lasting rearrangement of the film."}, {"note": "Its form lies over another that a wider search found at its site.", "r²SCAN, whole hole": 538.67, "r²SCAN, half a hole": 538.91, "LAK, whole hole": 538.62}, {"r²SCAN, half a hole": 538.6}, {"member": "cell 4, site 130, O 79 (In3)", "note": "Its form leaves a lasting rearrangement of the film.", "r²SCAN, whole hole": 538.23, "r²SCAN, half a hole": 538.37, "LAK, whole hole": 538.18}, {"member": "cell 4, site 141, O 115 (In2Ga)", "r²SCAN, whole hole": 538.59, "r²SCAN, half a hole": 538.81, "LAK, whole hole": 538.55}, {"note": "Its form leaves a lasting rearrangement of the film."}, {"note": "Its form leaves a lasting rearrangement of the film.", "r²SCAN, whole hole": 538.58, "r²SCAN, half a hole": 538.8, "LAK, whole hole": 538.5}, {"note": "Its form leaves a lasting rearrangement of the film.", "r²SCAN, whole hole": 538.27, "r²SCAN, half a hole": 538.43, "LAK, whole hole": 538.2}, {"r²SCAN, whole hole": 538.51, "r²SCAN, half a hole": 538.84, "LAK, whole hole": 538.43}, {"member": "cell 5, site 99, O 124 (In2Ga)", "r²SCAN, half a hole": 538.48}, {"note": "Its form leaves a lasting rearrangement of the film.", "r²SCAN, half a hole": 538.4, "LAK, whole hole": 538.14}, {"member": "cell 6, site 78, O 91 (In4)", "r²SCAN, whole hole": 537.81, "r²SCAN, half a hole": 537.95, "LAK, whole hole": 537.78}, {"member": "cell 7, site 120, O 158 (Ga4)", "r²SCAN, whole hole": 538.7, "r²SCAN, half a hole": 539.07}, {"r²SCAN, whole hole": 538.34, "r²SCAN, half a hole": 538.7, "LAK, whole hole": 538.29}, {"member": "cell 7, site 147, O 112 (In2Ga)", "note": "Its form leaves a lasting rearrangement of the film.", "r²SCAN, whole hole": 538.35, "r²SCAN, half a hole": 538.5, "LAK, whole hole": 538.29}, {"r²SCAN, whole hole": 538.47, "r²SCAN, half a hole": 538.92, "LAK, whole hole": 538.41}, {"r²SCAN, whole hole": 538.62, "r²SCAN, half a hole": 538.76, "LAK, whole hole": 538.53}, {"r²SCAN, whole hole": 538.39, "LAK, whole hole": 538.33}, {"member": "cell 8, site 85, O 130 (InGaZn2)", "r²SCAN, half a hole": 538.54}, {"r²SCAN, whole hole": 538.59, "LAK, whole hole": 538.56}]}, {"quantity": "the change from the perfect film in the edge of the most changed O within 4 Å at charge +2, in eV", "methods_and_checks": ["Plane-wave PAW DFT in VASP 6.6.1, with the potentials In_d, Ga_d_GW, Zn, O and H, at 450 eV, in a periodic amorphous cell of about 72 metal atoms, made self-consistent at the one k-point (¼, ¼, ¼). Each run begins with a rough one in PBEsol, which in a charged cell gives a BRMIX warning, as it starts from neutral atoms. Every run is a single point at a structure that r²SCAN relaxed in our DFT code, in a cell that a learned potential had quenched. A defect's structure is a minimum from a search about one site. It needn't be the lowest there, nor its charge the stable one. The cell has one defect for about 100 O, and a uniform background cancels any charge. Its O are matched to the perfect film's by the least movement, which also names any vacant site, and a distance from the defect is from the nearest of that site and its H. The O K edge is the absorption of X-rays by one O's 1s electron, in the dipole approximation, as the mean of three polarisations. The cell is made self-consistent, without spin, with a whole 1s electron or half of one taken from that O and from the cell, in the meta-GGA r²SCAN or LAK. With that density held, the empty levels are found at four special k-points. A line's energy is its level, plus the cost in total energy of the whole hole in the same functional, plus one constant for each method, which puts crystalline ZnO's highest peak at 537.6 eV, the median of seven published spectra, which span 1.1 eV. Lines are Gaussians, 1 eV wide at half height, and there are no vibrations or excitations of a second electron. Everything is for 528 to 548 eV. The edge is where the cross-section first reaches 0.25 Mb, the mean energy is weighted by it, and a peak is a maximum that stands out by 3% of the highest. An initial-state shift is the depth of r²SCAN's 1s level with no hole, less the mean in the perfect cell. For that, the levels of the half of the atoms that lie furthest from the defect are aligned with the perfect cell's. The O is the hydroxyl's, or at a vacancy the one within 4 Å whose level the vacancy changes most, up or down. It's compared with the O at the same site of the perfect film. A film's spectrum would be the mean over all its O. The initial-state shifts aren't corrected for the charged defect's periodic images or background. In, Ga and Zn count as bonded to O within 2.65, 2.35 and 2.5 Å, and to H within 2.45, 2.2 and 2.25, and H to O within 1.3. At three sites in r²SCAN with a whole hole, a 3×3×3 mesh in place of the four k-points changed the cross-section by 1% on average, and moved the edge and peaks by at most 0.1 eV, though a faint peak can come or go. No larger cell was tried, and no second code has repeated a spectrum. Six measured peaks of crystalline β-Ga₂O₃, In₂O₃ and Mg(OH)₂ were compared with our nearest ones. On the scale that we had fixed beforehand, from the highest peaks of ZnO and MgO, r²SCAN's with a whole hole were 1.0 eV off on average, or 30% of the peaks' spacing, which misses our bar of 15%. That matched different peaks of MgO, so after seeing the spectra we set the scale here on ZnO alone. On it the miss is 0.5 eV (15%) with a whole hole in either functional, which is no fresh test. Half a hole does as well on the oxides, but gives no separate first peak in the hydroxide. The heights weren't checked, and we found no measured spectrum of a film like these or of a defect."], "members": [{"member": "cell 1, site 110, O 143 (GaZn3)", "r²SCAN, whole hole": 0.35, "r²SCAN, half a hole": 0.35, "LAK, whole hole": 0.26}, {"r²SCAN, whole hole": 0.08, "r²SCAN, half a hole": -0.02, "LAK, whole hole": 0.04}, {"member": "cell 1, site 145, O 91 (InGaZn)", "note": "Its form lies over another that a wider search found at its site.", "r²SCAN, whole hole": 0.69, "r²SCAN, half a hole": 0.58, "LAK, whole hole": 0.67}, {"member": "cell 1, site 158, O 109 (Ga3)", "r²SCAN, whole hole": 0.72, "r²SCAN, half a hole": 0.8, "LAK, whole hole": 0.67}, {"note": "Its form leaves a lasting rearrangement of the film.", "r²SCAN, whole hole": -0.82, "r²SCAN, half a hole": -0.7, "LAK, whole hole": -1.05}, {"r²SCAN, whole hole": 0.62, "r²SCAN, half a hole": 0.67, "LAK, whole hole": 0.53}, {"note": "Its form leaves a lasting rearrangement of the film.", "r²SCAN, whole hole": 0.37, "r²SCAN, half a hole": 0.34, "LAK, whole hole": 0.4}, {"member": "cell 2, site 81, O 123 (In2Zn)", "note": "Its form lies over another that a wider search found at its site.", "r²SCAN, whole hole": -1.15, "r²SCAN, half a hole": -0.96, "LAK, whole hole": -1.27}, {"member": "cell 3, site 129, O 98 (GaZn3)", "note": "Its form leaves a lasting rearrangement of the film.", "r²SCAN, whole hole": 0.05, "r²SCAN, half a hole": -0.12, "LAK, whole hole": 0.1}, {"member": "cell 3, site 84, O 144 (InGa2)", "note": "Its form leaves a lasting rearrangement of the film.", "r²SCAN, whole hole": -0.18, "r²SCAN, half a hole": -0.11, "LAK, whole hole": -0.12}, {"note": "Its form leaves a lasting rearrangement of the film.", "r²SCAN, whole hole": -0.33, "r²SCAN, half a hole": -0.68, "LAK, whole hole": -0.22}, {"note": "Its form lies over another that a wider search found at its site.", "r²SCAN, whole hole": -0.1, "r²SCAN, half a hole": 0.02}, {"r²SCAN, whole hole": -0.19, "r²SCAN, half a hole": -0.28, "LAK, whole hole": -0.22}, {"member": "cell 4, site 130, O 79 (In3)", "note": "Its form leaves a lasting rearrangement of the film.", "r²SCAN, whole hole": -0.61, "r²SCAN, half a hole": -0.71, "LAK, whole hole": -0.68}, {"member": "cell 4, site 141, O 115 (In2Ga)", "r²SCAN, whole hole": -0.46, "r²SCAN, half a hole": -0.62, "LAK, whole hole": -0.44}, {"note": "Its form leaves a lasting rearrangement of the film.", "r²SCAN, whole hole": -0.46, "r²SCAN, half a hole": -0.46, "LAK, whole hole": -0.55}, {"note": "Its form leaves a lasting rearrangement of the film.", "r²SCAN, whole hole": 0.22, "r²SCAN, half a hole": 0.13, "LAK, whole hole": 0.18}, {"note": "Its form leaves a lasting rearrangement of the film.", "r²SCAN, whole hole": -0.57, "r²SCAN, half a hole": -1.07, "LAK, whole hole": -0.54}, {"r²SCAN, whole hole": -0.98, "r²SCAN, half a hole": -0.88, "LAK, whole hole": -1.04}, {"member": "cell 5, site 99, O 124 (In2Ga)", "r²SCAN, whole hole": -0.71, "r²SCAN, half a hole": -0.45, "LAK, whole hole": -0.83}, {"LAK, whole hole": 0.26}, {"note": "Its form leaves a lasting rearrangement of the film.", "r²SCAN, whole hole": -1.4, "r²SCAN, half a hole": -1.17, "LAK, whole hole": -1.31}, {"r²SCAN, half a hole": -0.46}, {"member": "cell 6, site 78, O 91 (In4)", "r²SCAN, whole hole": -0.34, "r²SCAN, half a hole": -0.39, "LAK, whole hole": -0.41}, {"member": "cell 7, site 120, O 158 (Ga4)"}, {"r²SCAN, whole hole": 0.11, "r²SCAN, half a hole": 0.11, "LAK, whole hole": 0.06}, {"member": "cell 7, site 147, O 112 (In2Ga)", "note": "Its form leaves a lasting rearrangement of the film."}, {"r²SCAN, whole hole": 0.11, "r²SCAN, half a hole": 0.02}, {"r²SCAN, whole hole": -0.14, "r²SCAN, half a hole": 0.01}, {"r²SCAN, whole hole": -0.56, "r²SCAN, half a hole": -0.77, "LAK, whole hole": -0.7}, {"member": "cell 8, site 85, O 130 (InGaZn2)", "r²SCAN, whole hole": -0.28, "r²SCAN, half a hole": -0.57, "LAK, whole hole": -0.34}, {"r²SCAN, whole hole": -0.18, "LAK, whole hole": -0.19}]}, {"quantity": "the change from the perfect film in the mean energy of the most changed O within 4 Å at charge +2, in eV", "methods_and_checks": ["Plane-wave PAW DFT in VASP 6.6.1, with the potentials In_d, Ga_d_GW, Zn, O and H, at 450 eV, in a periodic amorphous cell of about 72 metal atoms, made self-consistent at the one k-point (¼, ¼, ¼). Each run begins with a rough one in PBEsol, which in a charged cell gives a BRMIX warning, as it starts from neutral atoms. Every run is a single point at a structure that r²SCAN relaxed in our DFT code, in a cell that a learned potential had quenched. A defect's structure is a minimum from a search about one site. It needn't be the lowest there, nor its charge the stable one. The cell has one defect for about 100 O, and a uniform background cancels any charge. Its O are matched to the perfect film's by the least movement, which also names any vacant site, and a distance from the defect is from the nearest of that site and its H. The O K edge is the absorption of X-rays by one O's 1s electron, in the dipole approximation, as the mean of three polarisations. The cell is made self-consistent, without spin, with a whole 1s electron or half of one taken from that O and from the cell, in the meta-GGA r²SCAN or LAK. With that density held, the empty levels are found at four special k-points. A line's energy is its level, plus the cost in total energy of the whole hole in the same functional, plus one constant for each method, which puts crystalline ZnO's highest peak at 537.6 eV, the median of seven published spectra, which span 1.1 eV. Lines are Gaussians, 1 eV wide at half height, and there are no vibrations or excitations of a second electron. Everything is for 528 to 548 eV. The edge is where the cross-section first reaches 0.25 Mb, the mean energy is weighted by it, and a peak is a maximum that stands out by 3% of the highest. An initial-state shift is the depth of r²SCAN's 1s level with no hole, less the mean in the perfect cell. For that, the levels of the half of the atoms that lie furthest from the defect are aligned with the perfect cell's. The O is the hydroxyl's, or at a vacancy the one within 4 Å whose level the vacancy changes most, up or down. It's compared with the O at the same site of the perfect film. A film's spectrum would be the mean over all its O. The initial-state shifts aren't corrected for the charged defect's periodic images or background. In, Ga and Zn count as bonded to O within 2.65, 2.35 and 2.5 Å, and to H within 2.45, 2.2 and 2.25, and H to O within 1.3. At three sites in r²SCAN with a whole hole, a 3×3×3 mesh in place of the four k-points changed the cross-section by 1% on average, and moved the edge and peaks by at most 0.1 eV, though a faint peak can come or go. No larger cell was tried, and no second code has repeated a spectrum. Six measured peaks of crystalline β-Ga₂O₃, In₂O₃ and Mg(OH)₂ were compared with our nearest ones. On the scale that we had fixed beforehand, from the highest peaks of ZnO and MgO, r²SCAN's with a whole hole were 1.0 eV off on average, or 30% of the peaks' spacing, which misses our bar of 15%. That matched different peaks of MgO, so after seeing the spectra we set the scale here on ZnO alone. On it the miss is 0.5 eV (15%) with a whole hole in either functional, which is no fresh test. Half a hole does as well on the oxides, but gives no separate first peak in the hydroxide. The heights weren't checked, and we found no measured spectrum of a film like these or of a defect."], "members": [{"member": "cell 1, site 110, O 143 (GaZn3)", "r²SCAN, whole hole": -0.09, "r²SCAN, half a hole": -0.09, "LAK, whole hole": -0.09}, {"r²SCAN, half a hole": -0.13, "LAK, whole hole": -0.17}, {"member": "cell 1, site 145, O 91 (InGaZn)", "note": "Its form lies over another that a wider search found at its site.", "r²SCAN, whole hole": -0.12, "r²SCAN, half a hole": -0.02, "LAK, whole hole": -0.13}, {"member": "cell 1, site 158, O 109 (Ga3)", "r²SCAN, whole hole": 0.05, "r²SCAN, half a hole": 0.08, "LAK, whole hole": 0.04}, {"note": "Its form leaves a lasting rearrangement of the film.", "r²SCAN, whole hole": -0.18, "r²SCAN, half a hole": -0.3, "LAK, whole hole": -0.2}, {"r²SCAN, whole hole": 0.56, "r²SCAN, half a hole": 0.59, "LAK, whole hole": 0.51}, {"note": "Its form leaves a lasting rearrangement of the film.", "r²SCAN, whole hole": -0.1, "r²SCAN, half a hole": -0.08, "LAK, whole hole": -0.12}, {"member": "cell 2, site 81, O 123 (In2Zn)", "note": "Its form lies over another that a wider search found at its site.", "r²SCAN, whole hole": 0.01, "r²SCAN, half a hole": -0.1, "LAK, whole hole": -0.02}, {"member": "cell 3, site 129, O 98 (GaZn3)", "note": "Its form leaves a lasting rearrangement of the film.", "LAK, whole hole": -0.28}, {"member": "cell 3, site 84, O 144 (InGa2)", "note": "Its form leaves a lasting rearrangement of the film.", "r²SCAN, whole hole": -0.41, "r²SCAN, half a hole": -0.6, "LAK, whole hole": -0.39}, {"note": "Its form leaves a lasting rearrangement of the film.", "r²SCAN, whole hole": -0.04, "r²SCAN, half a hole": -0.09, "LAK, whole hole": -0.02}, {"note": "Its form lies over another that a wider search found at its site.", "r²SCAN, whole hole": 0.05, "r²SCAN, half a hole": 0.02, "LAK, whole hole": 0.04}, {"r²SCAN, whole hole": -0.66, "r²SCAN, half a hole": -0.68, "LAK, whole hole": -0.63}, {"member": "cell 4, site 130, O 79 (In3)", "note": "Its form leaves a lasting rearrangement of the film.", "r²SCAN, half a hole": -0.2, "LAK, whole hole": -0.3}, {"member": "cell 4, site 141, O 115 (In2Ga)", "r²SCAN, whole hole": 0.06, "r²SCAN, half a hole": -0.02, "LAK, whole hole": 0.07}, {"note": "Its form leaves a lasting rearrangement of the film.", "r²SCAN, whole hole": -0.28, "r²SCAN, half a hole": -0.36, "LAK, whole hole": -0.35}, {"note": "Its form leaves a lasting rearrangement of the film.", "r²SCAN, whole hole": 0.08, "r²SCAN, half a hole": 0.04, "LAK, whole hole": 0.05}, {"note": "Its form leaves a lasting rearrangement of the film.", "r²SCAN, half a hole": -0.55}, {"r²SCAN, half a hole": -0.3}, {"member": "cell 5, site 99, O 124 (In2Ga)", "r²SCAN, whole hole": -0.18, "r²SCAN, half a hole": -0.28, "LAK, whole hole": -0.2}, {"LAK, whole hole": -0.2}, {"note": "Its form leaves a lasting rearrangement of the film.", "r²SCAN, whole hole": 0.02, "r²SCAN, half a hole": -0.05, "LAK, whole hole": -0.06}, {"r²SCAN, whole hole": -0.19, "r²SCAN, half a hole": -0.39, "LAK, whole hole": -0.22}, {"member": "cell 6, site 78, O 91 (In4)", "r²SCAN, whole hole": -0.47, "r²SCAN, half a hole": -0.54, "LAK, whole hole": -0.51}, {"member": "cell 7, site 120, O 158 (Ga4)", "r²SCAN, whole hole": -0.36, "r²SCAN, half a hole": -0.47, "LAK, whole hole": -0.39}, {"r²SCAN, half a hole": -0.26}, {"member": "cell 7, site 147, O 112 (In2Ga)", "note": "Its form leaves a lasting rearrangement of the film.", "r²SCAN, whole hole": 0.2, "LAK, whole hole": 0.18}, {"r²SCAN, half a hole": -0.22}, {"r²SCAN, whole hole": -0.08, "r²SCAN, half a hole": -0.08, "LAK, whole hole": -0.08}, {"r²SCAN, whole hole": -0.14, "r²SCAN, half a hole": -0.26}, {"member": "cell 8, site 85, O 130 (InGaZn2)", "r²SCAN, half a hole": -0.43, "LAK, whole hole": -0.32}, {"r²SCAN, whole hole": 0.08, "r²SCAN, half a hole": 0.01, "LAK, whole hole": 0.08}]}]}